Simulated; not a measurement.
{"formula": "Sr2Cu4GeSi3", "space_group": "P-4m2", "property": "orbital make-up of the electronic states", "method": {"name": "r²SCAN, with Löwdin's projections of the states", "program": "our DFT code", "known_error": "In our tests on 61 crystals, our DFT code and VASP agreed within 0.05 eV on a centre and 1 point on a share nine times in ten, but another choice of orbitals often changes a share by 10 to 60% of itself, and typically moves a centre by 0.1 eV, or by 0.3 for an early metal's d and 0.7 for a metal's p."}, "notes": ["Our DFT code projects the states on free atoms' orbitals, made orthogonal by Löwdin's method, and our own script averages over energy, so counts and shares are approximate.", "A shell's centre is the mean energy of the middle 80% of its filled states, over all its element's atoms, and its marks are the means around their 10% and 90% points. Its count includes its share of the bonds, so a formally empty shell has one too.", "Energies are from the Fermi level, and states are counted down to −12 eV, or −17 for Ge 4s, Ge 4p and Si 3p. A shell may have gaps between its marks, so its centre is a mean and needn't be a level. Weight in a distant band can pull a mark far out, and the centre too.", "Densities of states are of both spins, and are converged to about 5%, except beside narrow peaks and in dips. Those at the Fermi level are averaged over about 0.1 eV, so beside a steep edge they take in its tail.", "The rest of the states lies in shells that aren't named, such as most elements' outer s, or in no orbital, as between the atoms. Most metals' empty p shells aren't projected on, so their neighbours' counts and shares take in part of that weight.", "The empty d shell of Sr is projected on for the shares, and not for the counts.", "The d shell of Sr is wide enough to take in part of the neighbours' states, so its weight at the Fermi level can be too high."], "values": {"filled_shells": {"Cu 3d": {"electrons_per_atom": 9.7, "centre_eV": -3.51, "lower_mark_eV": -4.4, "upper_mark_eV": -2.5}, "Ge 4s": {"electrons_per_atom": 1.6, "centre_eV": -8.5, "lower_mark_eV": -11.0, "upper_mark_eV": -2.3}, "Ge 4p": {"electrons_per_atom": 3.2, "centre_eV": -3.27, "lower_mark_eV": -7.2, "upper_mark_eV": -0.7}, "Si 3p": {"electrons_per_atom": 3.4, "centre_eV": -2.77, "lower_mark_eV": -5.5, "upper_mark_eV": -0.5}}, "states_at_the_fermi_level_per_eV_per_atom": 0.37, "mean_states_per_eV_per_atom_in_ranges_from_the_fermi_level": {"−1.5 to 0 eV": 0.47, "−0.3 to 0 eV": 0.4, "0 to 0.3 eV": 0.37, "0 to 1.5 eV": 0.29}, "shares_at_the_fermi_level_percent": {"Si 3p": 42, "Sr 4d": 19, "Cu 3d": 15, "Ge 4p": 9, "Ge 4s": 2, "the rest": 13}, "states_at_the_fermi_level_per_eV_per_atom_of_its_element": {"Sr 4d": 0.35, "Cu 3d": 0.14, "Ge 4s": 0.079, "Ge 4p": 0.33, "Si 3p": 0.51}}, "structure": {"cell": {"a": 4.166, "c": 10.104}, "sites": [["Sr", "2g", 0, 0.5, 0.2459], ["Cu", "1a", 0, 0, 0], ["Cu", "1b", 0.5, 0.5, 0], ["Cu", "2g", 0, 0.5, 0.6325], ["Ge", "1c", 0.5, 0.5, 0.5], ["Si", "1d", 0, 0, 0.5], ["Si", "2g", 0, 0.5, 0.8775]], "relaxed_in": "r²SCAN", "starting_structure": "a calculated one from the Alexandria database"}, "ground_state": {"method": "r²SCAN", "program": "our DFT code", "energy_above_hull_meV_per_atom": 82, "magnetic_order": "none"}, "notes_on_the_results": {"notes": ["Within 1.5 eV of the Fermi level the density of states, per eV and atom and averaged over about 0.1 eV, is highest (0.55) at −1.20 eV. Within 1.5 eV of the Fermi level it is lowest (0.18) at the upper end of that range."]}, "run_times": {"this_property": ["Our DFT code, r²SCAN single point with density of states, 2 runs (10 atoms, 324 k-points, 1,792-point k-mesh for the density of states): 28 to 34 s each on 16 vCPUs (AMD EPYC).", "Of these, the runs added for the analysis of the shells (methods run: r²SCAN) used 7.5 vCPU-minutes.", "Of these, the runs added for the analysis of the Fermi level (methods run: r²SCAN) used 9.1 vCPU-minutes.", "A calculation may also rest on runs that weren't added for it."]}}